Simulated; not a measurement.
{"formula": "YRu2Ga2B", "space_group": "P4/mmm", "property": "relaxed structure and formation energy", "method": {"name": "r²SCAN", "program": "dft", "known_error": "On alloys and other crystals with few anions or none in our tests, it missed measured formation enthalpies by 0.05 eV per atom and volumes by 1.5% on average. Its competing phases and elements may have used one too. Put on one zero, their energies agreed within 0.13 meV per atom in nine of ten, but about one magnetic run in fifty ended in another state."}, "notes": ["A learned potential took the relaxation's first steps, and DFT finished it. No distortion of lower symmetry was looked for, except any that an order of spins or orbitals brings, so the crystal may be unstable against one.", "The hull is built from a list of measured and predicted phases of these elements, in the same method. Most of those were relaxed by a learned potential and then loosely by DFT, which in a few left the potential's cell as it was.", "In our tests the cohesive energies of 22 transition metals missed by 0.4 eV per atom on average, and a compound carries its elements' errors in proportion.", "The states at the Fermi level are averaged over about 0.1 eV.", "Our list of phases has no other structure of this formula, so none was compared."], "structure": {"cell": {"a": 4.159, "c": 5.408}, "sites": [["Y", "1a", 0, 0, 0], ["Ru", "2e", 0, 0.5, 0.5], ["Ga", "2h", 0.5, 0.5, 0.2284], ["B", "1b", 0, 0, 0.5]], "relaxed_in": "r²SCAN", "before_relaxation": {"source": "a calculated one, made by putting other elements into a structure from the Materials Project or the Crystallography Open Database and relaxing it with the learned potential PET-OMat", "space_group": "P4/mmm", "cell": {"a": 4.182, "c": 5.437}, "sites": [["Y", "1a", 0, 0, 0], ["Ru", "2e", 0, 0.5, 0.5], ["Ga", "2h", 0.5, 0.5, 0.2275], ["B", "1b", 0, 0, 0.5]]}}, "values": {"formation_energy_eV_per_atom": -0.663, "energy_above_hull_meV_per_atom": 0, "cohesive_energy_eV_per_atom": 5.43, "band_gap_eV": 0.0, "states_at_fermi_level_per_eV_per_atom": 0.28, "unenhanced_sommerfeld_coefficient_mJ_per_K2_per_mol_of_atoms": 0.67, "density_g_per_cm3": 7.84, "volume_Å3_per_atom": 15.59, "magnetic_order": "none", "dimensions_of_bonding": 3, "is_polar": false, "nearest_neighbours_Å": {"Ru–B": 2.08, "Ga–Ga": 2.47, "Y–B": 2.7}, "neighbours": {"Y": "2 B at 2.70 Å (180° apart), 8 Ga at 3.19 Å and 8 Ru at 3.41 Å", "Ru": "2 B at 2.08 Å (180° apart), 4 Ga at 2.55 Å, 4 Ru at 2.94 Å and 4 Y at 3.41 Å", "Ga": "1 Ga at 2.47 Å, 4 Ru at 2.55 Å and 4 Y at 3.19 Å [1 more Ga at 2.94 Å]", "B": "4 Ru at 2.08 Å and 2 Y at 2.70 Å [BRu₄Y₂ octahedron]"}, "lowest_mixture_of_other_formulas": [{"formula": "Y2Ru5Ga9", "space_group": "I4/mmm", "share_of_atoms": 0.533, "formation_energy_eV_per_atom": -0.569, "structure_is_by_analogy": true}, {"formula": "YRu2B2", "space_group": "Fddd", "share_of_atoms": 0.417, "formation_energy_eV_per_atom": -0.617, "structure_is_by_analogy": true}, {"formula": "YGa2", "space_group": "P6/mmm", "share_of_atoms": 0.05, "formation_energy_eV_per_atom": -0.773, "structure_is_from": "the Materials Project"}], "energy_above_that_mixture_meV_per_atom": -64}, "notes_on_the_results": {"notes": ["The formation energy is relative to hcp Y (ferromagnetic in r²SCAN, unlike the real metal; the moments lower it by about 40 meV per atom), hcp Ru, α-Ga and α-rhombohedral B.", "The relaxed crystal is itself among the listed phases, one from OQMD.", "No lower state came from starting with parallel spins.", "Its electrons could fill whole bands, but these overlap the next by at least 0.91 eV."]}, "run_times": {"relaxation_and_ground_state": ["The learned potential PET-MAD, first guess at the structure, which DFT may not use (6 atoms): 12 s on 4 vCPUs (AMD EPYC).", "r²SCAN single point, 5 runs (6 atoms): from 8 s (360 k-points, light settings) to 13 s (972 k-points) on 4 vCPUs (AMD EPYC), summing to 52 s.", "r²SCAN relaxation (6 atoms, 392 k-points, 6 steps): 16 s on 4 vCPUs (AMD EPYC).", "r²SCAN single point with band energies (6 atoms, 490 k-points, bands at 228 k-points): 18 s on 4 vCPUs (AMD EPYC).", "Together these used 6.5 vCPU-minutes."]}}